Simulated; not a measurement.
{"formula": "MgZn3S4", "space_group": "P-43m", "property": "shifts of the vibrations at Γ with pressure", "method": {"name": "harmonic modes at Γ, from force constants by perturbation theory in r²SCAN, in cells with 2% less and more volume, with the shape and atoms relaxed", "program": "The DFT code, with our own scripts for the modes and their slopes", "known_error": "In our tests on 14 insulators without moments, half of 62 measured slopes, all under 10 cm⁻¹ per GPa, were met within 0.4, and nine in ten within 1.1."}, "notes": ["A Grüneisen parameter is −d ln ν/d ln V, and a slope is that times the frequency over the bulk modulus, both at zero pressure and 0 K.", "In our tests, two codes' Grüneisen parameters differed by up to 0.15 for lines above 170 cm⁻¹, and mostly by up to 0.4 for those from 90 to 150, and none under 90 was compared. For a line near 90 cm⁻¹ that pressure softens fast, they were −5.9 and −4.4.", "Polar modes are taken at their transverse frequencies.", "The remaining notes are on the crystal's structure and ground state.", "The gap in r²SCAN is typically 20 to 30% too narrow, by our tests."], "structure": {"cell": {"a": 5.458}, "sites": [["Mg", "1a", 0, 0, 0], ["Zn", "3c", 0, 0.5, 0.5], ["S", "4e", 0.2562, 0.2562, 0.2562]], "relaxed_in": "r²SCAN", "starting_structure": "a calculated one from the Materials Project"}, "values": {"highest_mode_slope_cm-1_per_GPa": 8.2, "highest_mode_gruneisen_parameter": 1.65, "least_gruneisen_parameter_of_modes_from_50_cm-1": -0.9, "modes": [{"frequency_cm-1": 92, "symmetry": "T1", "allowed_in": "neither Raman nor infrared", "gruneisen_parameter": -0.8, "slope_cm-1_per_GPa": -0.9, "kinetic_energy_and_motion": "Zn 85%, S 15%"}, {"frequency_cm-1": 108, "symmetry": "T2", "allowed_in": "Raman and infrared", "gruneisen_parameter": -0.9, "slope_cm-1_per_GPa": -1.3, "kinetic_energy_and_motion": "Zn 50%, S 29%, Mg 21%"}, {"frequency_cm-1": 230, "symmetry": "T2", "allowed_in": "Raman and infrared", "gruneisen_parameter": 1.06, "slope_cm-1_per_GPa": 3.3, "kinetic_energy_and_motion": "Zn 69%, S 20%"}, {"frequency_cm-1": 278, "symmetry": "T2", "allowed_in": "Raman and infrared", "gruneisen_parameter": 1.77, "slope_cm-1_per_GPa": 6.7, "kinetic_energy_and_motion": "S 71%, Zn 25%; stretches Zn–S"}, {"frequency_cm-1": 294, "symmetry": "T1", "allowed_in": "neither Raman nor infrared", "gruneisen_parameter": 1.83, "slope_cm-1_per_GPa": 7.4, "kinetic_energy_and_motion": "S 85%, Zn 15%; stretches Zn–S"}, {"frequency_cm-1": 316, "symmetry": "E", "allowed_in": "Raman", "gruneisen_parameter": 1.29, "slope_cm-1_per_GPa": 5.6, "kinetic_energy_and_motion": "S 100%; stretches Zn–S"}, {"frequency_cm-1": 318, "symmetry": "A1", "allowed_in": "Raman", "gruneisen_parameter": 1.15, "slope_cm-1_per_GPa": 5.0, "kinetic_energy_and_motion": "S 100%"}, {"frequency_cm-1": 365, "symmetry": "T2", "allowed_in": "Raman and infrared", "gruneisen_parameter": 1.65, "slope_cm-1_per_GPa": 8.2, "kinetic_energy_and_motion": "Mg 56%, S 44%; stretches Mg–S"}], "bulk_modulus_GPa": 73}, "ground_state": {"method": "r²SCAN", "program": "dft", "energy_above_hull_meV_per_atom": 19, "magnetic_order": "none"}, "notes_on_the_results": {"notes": ["A separate calculation of its harmonic spectrum, by frozen waves, found no imaginary mode at its own wavevectors."]}, "run_times": {"this_property": ["r²SCAN relaxation in a fixed cell, 3 runs (8 atoms, 256 k-points): from 13 s (1 step) to 15 s (2 steps) on 4 vCPUs (AMD EPYC), summing to 43 s.", "r²SCAN DFPT Γ-point phonons with their ground state, 3 runs (8 atoms, 5×5×5 k-mesh): 9 to 14 s each on 16 vCPUs (AMD EPYC), summing to 37 s.", "Together these used 13 vCPU-minutes."]}}